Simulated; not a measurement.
{"formula": "NbNi5Ga4", "space_group": "P4/mmm", "property": "orbital make-up of the electronic states", "method": {"name": "r²SCAN, with Löwdin's projections of the states", "program": "our DFT code", "known_error": "In our tests on 61 crystals, our DFT code and VASP agreed within 0.05 eV on a centre and 1 point on a share nine times in ten, but another choice of orbitals often changes a share by 10 to 60% of itself, and typically moves a centre by 0.1 eV, or by 0.3 for an early metal's d and 0.7 for a metal's p."}, "notes": ["Our DFT code projects the states on free atoms' orbitals, made orthogonal by Löwdin's method, and our own script averages over energy, so counts and shares are approximate.", "A shell's centre is the mean energy of the middle 80% of its filled states, over all its element's atoms, and its marks are the means around their 10% and 90% points. Its count includes its share of the bonds, so a formally empty shell has one too.", "Energies are from the Fermi level, and states are counted down to −12 eV, or −17 for Nb 4d, Ga 4s and Ga 4p. A shell may have gaps between its marks, so its centre is a mean and needn't be a level. Weight in a distant band can pull a mark far out, and the centre too.", "Densities of states are of both spins, and are converged to about 5%, except beside narrow peaks and in dips. Those at the Fermi level are averaged over about 0.1 eV, so beside a steep edge they take in its tail.", "The rest of the states lies in shells that aren't named, such as most elements' outer s, or in no orbital, as between the atoms. Most metals' empty p shells aren't projected on, so their neighbours' counts and shares take in part of that weight."], "structure": {"cell": {"a": 2.834, "c": 15.354}, "sites": [["Nb", "1a", 0, 0, 0], ["Ni", "1d", 0.5, 0.5, 0.5], ["Ni", "2h", 0.5, 0.5, 0.1194], ["Ni", "2h", 0.5, 0.5, 0.3076], ["Ga", "2g", 0, 0, 0.2109], ["Ga", "2g", 0, 0, 0.4039]], "relaxed_in": "r²SCAN", "starting_structure": "a calculated one from the Alexandria database"}, "values": {"filled_shells": {"Nb 4d": {"electrons_per_atom": 4.3, "centre_eV": -2.45, "lower_mark_eV": -4.4, "upper_mark_eV": -0.4}, "Ni 3d": {"electrons_per_atom": 8.9, "centre_eV": -2.24, "lower_mark_eV": -3.9, "upper_mark_eV": -1.0}, "Ga 4s": {"electrons_per_atom": 1.1, "centre_eV": -7.87, "lower_mark_eV": -11.0, "upper_mark_eV": -4.1}, "Ga 4p": {"electrons_per_atom": 2.4, "centre_eV": -4.76, "lower_mark_eV": -9.3, "upper_mark_eV": -1.4}}, "states_at_the_fermi_level_per_eV_per_atom": 0.54, "mean_states_per_eV_per_atom_in_ranges_from_the_fermi_level": {"−1.5 to 0 eV": 0.69, "−0.3 to 0 eV": 0.57, "0 to 0.3 eV": 0.54, "0 to 1.5 eV": 0.36}, "shares_at_the_fermi_level_percent": {"Ni 3d": 53, "Nb 4d": 20, "Ga 4p": 17, "Ga 4s": 3, "the rest": 7}, "states_at_the_fermi_level_per_eV_per_atom_of_its_element": {"Nb 4d": 1.07, "Ni 3d": 0.57, "Ga 4s": 0.046, "Ga 4p": 0.23}}, "ground_state": {"method": "r²SCAN", "program": "our DFT code", "energy_above_hull_meV_per_atom": 66, "magnetic_order": "none"}, "notes_on_the_results": {"notes": ["Within 1.5 eV of the Fermi level the density of states, per eV and atom and averaged over about 0.1 eV, is highest (1.67) at the lower end of that range. Within 1.5 eV of the Fermi level it is lowest (0.18) at the upper end of that range."]}, "run_times": {"this_property": ["Our DFT code, r²SCAN single point with density of states (10 atoms, 432 k-points, 2,645-point k-mesh for the density of states): 25 s on 16 vCPUs (Intel Xeon)."]}}